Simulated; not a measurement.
{"formula": "TiTa2Nb3", "space_group": "C2/m", "property": "Bader charges", "method": {"name": "r²SCAN, with Bader's analysis of the density", "program": "our DFT code", "known_error": "In our tests on over 100 crystals, our DFT code's and VASP's mean charges of an element differed by 0.01 e in the median, and by about 0.3 e at most, in perchlorates, where our DFT code's match a calculation with all the electrons."}, "notes": ["Sites are numbered by element in the order of the structure's list, and are given only where an element's atoms differ by 0.05 e or more.", "A Bader charge is not an oxidation state: in a salt it's usually smaller, and in an alloy it also counts how the atoms share the space.", "Our own script averages the atoms' charges, and gives any maximum of the density on a bond between two like atoms of a non-metal or metalloid to those atoms.", "Electrons between the atoms, as in an electride, count as an atom's unless the density has a maximum there.", "The values leave out spin–orbit coupling."], "values": {"mean_charges_e": {"Ti": 1.0, "Ta": -0.39, "Nb": -0.08}, "charges_of_unlike_sites_e": {"Ta1": -0.32, "Ta2": -0.45, "Nb1": -0.08, "Nb2": -0.16, "Nb3": 0.01}, "mean_basin_volumes_Å3": {"Ti": 11.8, "Ta": 20.3, "Nb": 18.2}}, "structure": {"cell": {"a": 13.957, "b": 4.652, "c": 8.079, "beta": 125.28}, "sites": [["Ti", "4i", 0.1269, 0, 0.1275], ["Ta", "4i", 0.211, 0, 0.8747], ["Ta", "4i", 0.4616, 0, 0.1289], ["Nb", "4i", 0.0411, 0, 0.374], ["Nb", "4i", 0.2902, 0, 0.6199], ["Nb", "4i", 0.3759, 0, 0.3768]], "relaxed_in": "r²SCAN", "starting_structure": "a calculated one from the Alexandria database"}, "ground_state": {"method": "r²SCAN", "program": "our DFT code", "energy_above_hull_meV_per_atom": 27, "magnetic_order": "none"}, "run_times": {"this_property": ["Our DFT code, r²SCAN single point with Bader charges (12 atoms, 432 k-points): 26 s on 16 vCPUs (AMD EPYC)."]}}